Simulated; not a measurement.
{"formula": "MnH2Cl4", "space_group": "C2/m", "property": "relaxed structure and formation energy", "method": {"name": "r²SCAN+U+rVV10 (U = 1.7 eV on Mn)", "program": "dft", "known_error": "On molecular and organic crystals with hydrogen in our tests, none with a Hubbard U, it put 14 formation energies 0.1 eV per atom below their measured enthalpies, and made volumes 5% too small, on average. Its competing phases and elements may have used any of our builds. Put on one zero, their energies agreed within 0.13 meV per atom in nine of ten, but about one magnetic run in fifty ended in another state."}, "notes": ["A learned potential took the relaxation's first steps, and DFT finished it. No distortion of lower symmetry was looked for, except any that an order of spins or orbitals brings, so the crystal may be unstable against one.", "The hull is built from a list of measured and predicted phases of these elements, in the same method. Most of those were relaxed by a learned potential and then loosely by DFT, which in a few left the potential's cell as it was.", "The energies of the metals with a U, and of O₂, F₂ and Cl₂, each have a shift that is fitted to measured formation enthalpies.", "The formation energy leaves out zero-point energy, which matters with so much hydrogen.", "A label such as Cl1 counts that element's sites, in the structure's order.", "The formation energy is relative to Mn's fitted energy, H₂ molecules and Cl₂'s fitted energy.", "Its gap is called direct or indirect in the zone of the magnetic cell, which is twice as large as the crystal's primitive cell and folds its bands.", "In our tests on five chlorides and bromides, the gap in r²SCAN with a U was up to 1.5 eV too narrow.", "r²SCAN+U+rVV10 can choose the wrong magnetic order, or give one to a crystal that really has none."], "caution": "Some of these results are doubtful; see the notes after them.", "structure": {"cell": {"a": 11.621, "b": 3.688, "c": 6.47, "beta": 94.22}, "sites": [["Mn", "2a", 0, 0, 0], ["H", "4i", 0.2294, 0, 0.2711], ["Cl", "4i", 0.129, 0, 0.3563], ["Cl", "4i", 0.3804, 0, 0.1324]], "relaxed_in": "r²SCAN+U+rVV10 (U = 1.7 eV on Mn)", "before_relaxation": {"source": "a calculated one from the Alexandria database", "space_group": "P-1", "cell": {"a": 3.718, "b": 6.257, "c": 7.678, "alpha": 82.71, "beta": 76.71, "gamma": 74.2}, "sites": [["Mn", "1a", 0, 0, 0], ["H", "2i", 0.3237, 0.5696, 0.7708], ["Cl", "2i", 0.2428, 0.7764, 0.6977], ["Cl", "2i", 0.4525, 0.2381, 0.87]]}}, "values": {"formation_energy_eV_per_atom": -1.006, "energy_above_hull_meV_per_atom": 24, "band_gap_eV": 3.85, "gap_is_direct": false, "least_direct_gap_eV": 3.87, "density_g_per_cm3": 2.39, "volume_Å3_per_atom": 19.75, "magnetic_order": "antiferromagnetic", "kind_of_order_is_decided_in_this_method": false, "net_moment_μB_per_formula_unit": 0.0, "dimensions_of_bonding": 1, "is_polar": false, "nearest_neighbours_Å": {"H–Cl": 1.33, "Mn–Cl": 2.5}, "neighbours": {"Mn": "6 Cl (4 at 2.50 and 2 at 2.66 Å) [MnCl₆ octahedron, angles 85 to 95°]", "H": "1 Cl at 1.33 Å, facing 1 Cl at 2.03 Å (Cl–H···Cl 178°)", "Cl1": "1 H at 1.33 Å and 1 Mn at 2.66 Å", "Cl2": "1 H at 2.03 Å (bonded to another atom) and 2 Mn at 2.50 Å (Mn–Cl–Mn 95°)"}, "shortest_distances_of_other_pairs_Å": {"Mn–Mn": 3.69}, "lowest_mixture_of_other_formulas": [{"formula": "HCl", "space_group": "Cmc2_1", "share_of_atoms": 0.571, "formation_energy_eV_per_atom": -0.576, "structure_is_from": "the Materials Project"}, {"formula": "MnCl2", "space_group": "R-3m", "share_of_atoms": 0.429, "formation_energy_eV_per_atom": -1.635, "structure_is_from": "the Materials Project"}], "energy_above_that_mixture_meV_per_atom": 24}, "notes_on_the_results": {"notes": ["The crystal's relaxation moved far from the starting structure.", "The crystal's relaxation began in space group P-1 with 7 atoms in the primitive cell, and ended within 0.03 Å of the higher symmetry of space group C2/m.", "Through its 6 Cl, Mn shares edges with 2 Mn.", "The strongest bonds, judged by their lengths, form chains, and the shortest contact between those is H–Cl at 2.03 Å. Between atoms other than H it is Cl–Cl at 3.36 Å.", "Another structure of this formula, one from Alexandria in space group P-1, is level with the crystal, and has nearly the same volume.", "The magnetic order is undecided, since the lowest states are too close to rank with confidence.", "The gap depends on the order: in r²SCAN+U+rVV10 and on the same k-points, another state, with a net moment of 5.0 μB per formula unit, has a gap that is 0.17 eV narrower.", "Occupations of the d shells' natural orbitals, out of 1 for each spin, with U = 1.7 eV on Mn: Mn, majority 1.00 × 4, 0.99 and minority 0.11, 0.08, 0.03, 0.02 × 2."]}, "run_times": {"relaxation_and_ground_state": ["The learned potential PET-OMat, first guess at the structure, which DFT may not use (7 atoms): 10 s on 4 vCPUs (AMD EPYC).", "r²SCAN+U+rVV10 single point, 14 runs (spin-polarised): from 4 s (7 atoms, 48 k-points, light settings) to 64 s (14 atoms, 64 k-points, light settings) on 4 vCPUs, summing to 3.7 min.", "r²SCAN+U+rVV10 single point, 2 runs (14 atoms, 64 k-points, spin-polarised, light settings): 10 s each on 16 vCPUs (Intel Xeon).", "r²SCAN+U+rVV10 relaxation, 5 runs (spin-polarised): from 6 s (7 atoms, 280 k-points, 2 steps) to 36 s (14 atoms, 40 k-points, 7 steps) on 16 vCPUs, summing to 88 s.", "r²SCAN+U+rVV10 relaxation (7 atoms, 72 k-points, spin-polarised, 2 steps): 3 s on one H100 GPU.", "r²SCAN+U+rVV10 relaxation (14 atoms, 40 k-points, spin-polarised, 3 steps): 16 s on 4 vCPUs (AMD EPYC 9R45).", "r²SCAN+U+rVV10 single point with band energies (14 atoms, 150 k-points, bands at 101 k-points, spin-polarised): 18 s on 16 vCPUs (AMD EPYC).", "r²SCAN+U+rVV10 single point with band energies (14 atoms, 150 k-points, bands at 29 k-points, spin-polarised): 3 s on one H100 GPU.", "Together these used 50 vCPU-minutes and 6 s of an H100."]}}